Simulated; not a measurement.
{"material": "amorphous SiO₂/largely crystalline HfO₂ with an oxide layer of Li, at 3.6×10¹⁴ cations/cm²", "family": "thinner and thicker dipole layers between amorphous silica and largely crystalline hafnia", "design": {"dopant": "Li", "codopant": null, "share": 50, "cations": 4}, "added_cations_1e14_per_cm2": {"Li": 3.63}, "method": "Learned potentials made this structure. NEP89 quenched the two films, and PET-MAD relaxed them, and then, with every mass set to 25 u, melted the middle of the stack at 5000 K, held it at 3200 K for 4.5 ps, cooled it to 1400 K in 9 ps and then to 100 K, and relaxed it. r²SCAN at 500 eV (PAW, Γ point, dipole correction) then relaxed it for up to 12 steps, towards 0.12 eV/Å. Atoms tagged 0 stayed where the potentials put them, and those tagged 2 moved as one body. The undoped stacks' and crystalline oxides' values were calculated beforehand in the DFT code, with the same PAW files. A threshold shift is the vacuum step of a blank, which is the same stack with a layer of HfO₂, less this stack's. The blank's layer has as many cations as this one. What HSE06 adds to the blank is taken from a blank with eight. No cell was tested for whether bonds still join the silica to the hafnia.", "check_against_measurements": "At this dose the method failed its check. With La, Al and Y, mean shifts from the blank were 0.165 V off, where predicting no shift gives 0.166, though the three came out in the measured order. From the stack with no layer, which wasn't the check's zero, they were 0.05 V off. The measured values were interpolated or scaled from other doses, and the other elements and quantities are unchecked at this one. No measured shift was compared for Li.", "limits": "There is no silicon channel, gate metal or fixed charge, and the layer was put at the interface by hand. The potentials have no explicit long-range electrostatics. PET-MAD's energies favour large dipoles more than r²SCAN's do, so it probably exaggerates differences between layers. The slab's free faces can set its gap. The melt's height is fixed by an assumed volume for each oxide, which the added thickness mostly repeats.", "note": "This is one small glass. Its step scatters from glass to glass by 0.6 to 1.2 V, depending on the layer, so only the mean of many is a prediction. A state's shares are as the DFT code divides it among the atoms, and another division would give other shares.", "zero_of_the_shifts": "The blank only adds HfO₂ to HfO₂, which should shift nothing, yet its vacuum step lies 0.21 ± 0.05 V from that of the stack with no layer, for an unknown cause. So the zero of these shifts is unsure by about that much, and those from the blank were mostly more negative than the measured ones.", "threshold_shift_of_all_cells_V": {"mean": -0.721, "standard_error": 0.085, "cells": 127, "mean_from_the_stack_with_no_layer": -0.509}, "r2SCAN": {"vacuum_step_hafnia_less_silica_eV": 0.943, "slab_gap_eV": 3.359, "highest_filled_state_shares": {"Si": 0.0, "O": 0.95, "Hf": 0.05, "Li": 0.0}, "lowest_empty_state_shares": {"Si": 0.24, "O": 0.71, "Hf": 0.01, "Li": 0.04}, "threshold_shift_V": -2.635, "largest_force_left_eV_per_angstrom": 0.111, "dopants": {"Li": {"effective_coordination_number": 2.46, "oxygen_bond_angstrom": 1.908, "share_of_its_oxygens_on_Si": 0.56, "share_of_its_oxygens_on_Hf": 0.56}}, "Si_O_Si_bridges": 43, "oxygens_on_one_Si": 10, "O_O_bonds": 0}, "structure_from_the_learned_potentials": {"cell_angstrom": [10.5, 10.5, 27.0], "elements": "Si Si O O O Si O Si Si O O Si O O Si O O O O O O Si O O Si Si Si Si O O O Si O O O O Si O Si O O O O O Si O O O Si O O Si O Si O O Si O O O Si O Si O O O O O Si O Si O Hf O Hf O O O O O O O O O Hf Hf Hf Hf O O O O O O O Hf Hf Hf O O O O O Hf Hf O O O O Hf O Hf O O O Hf O Hf Hf O Hf O O Hf O O O O Hf Hf Hf O Hf O O O O O Hf O Hf O O O Li Li Li Li O O", "tags": "110100111011100001001011010000100110001000000011011111000101111100111011111111111121212121222112112221222221222212122122121212212121112121111222111111", "positions_angstrom": [[1.19, 6.621, 14.039], [5.665, 7.495, 9.451], [6.332, 1.3, 5.173], [4.136, 10.498, 9.92], [5.314, 8.679, 8.381], [4.929, 1.329, 6.027], [2.183, 0.674, 11.653], [7.663, 4.003, 10.533], [3.413, 1.207, 10.737], [9.841, 3.925, 6.9], [6.033, 3.796, 10.815], [9.822, 8.417, 12.84], [8.183, 5.247, 11.362], [1.359, 10.039, 5.42], [8.41, 9.022, 7.367], [3.289, 8.158, 5.6], [5.456, 6.79, 6.396], [1.505, 5.097, 13.571], [3.045, 9.826, 7.613], [9.927, 9.384, 6.938], [6.07, 7.576, 13.426], [8.284, 3.799, 7.362], [2.112, 5.071, 9.787], [2.265, 2.763, 14.17], [10.483, 0.13, 6.065], [8.978, 3.584, 16.79], [7.74, 1.018, 5.947], [6.879, 6.454, 7.091], [4.402, 2.863, 6.107], [0.426, 1.409, 6.935], [1.268, 3.453, 11.611], [3.821, 6.833, 6.379], [3.861, 0.31, 5.337], [4.493, 5.418, 14.859], [9.922, 1.107, 12.613], [8.003, 7.577, 6.762], [0.567, 2.962, 7.326], [3.082, 6.84, 7.857], [1.672, 3.494, 10.021], [7.867, 2.301, 6.934], [8.279, 9.181, 8.959], [9.19, 0.723, 5.194], [6.716, 6.516, 8.71], [3.444, 5.372, 5.753], [4.472, 10.071, 8.386], [1.948, 3.514, 6.752], [7.741, 0.131, 11.005], [0.597, 9.298, 12.355], [2.856, 9.693, 5.982], [10.411, 6.913, 13.004], [3.738, 4.059, 12.286], [3.378, 5.756, 9.026], [6.447, 8.276, 10.658], [9.002, 1.192, 11.233], [8.104, 3.951, 8.954], [0.556, 2.949, 8.944], [3.469, 4.04, 6.702], [9.076, 8.946, 14.155], [7.447, 10.14, 6.729], [0.604, 6.809, 15.505], [5.147, 3.252, 12.083], [2.911, 2.432, 9.823], [2.25, 3.802, 12.964], [2.482, 7.508, 13.662], [3.98, 4.497, 8.207], [5.157, 0.792, 7.56], [4.424, 6.586, 9.995], [10.265, 0.53, 10.369], [0.617, 0.294, 11.782], [7.414, 4.981, 6.666], [7.881, 9.076, 10.5], [8.802, 8.292, 11.557], [4.297, 7.281, 14.438], [0.748, 9.125, 16.725], [7.519, 1.146, 17.74], [2.226, 2.36, 18.146], [9.194, 2.655, 18.124], [5.904, 5.377, 17.519], [3.756, 3.362, 16.491], [9.372, 0.055, 17.833], [7.655, 0.038, 15.891], [7.759, 2.652, 16.095], [2.419, 9.473, 21.818], [10.278, 3.68, 15.857], [2.417, 2.789, 20.293], [1.673, 3.254, 16.273], [5.916, 8.038, 20.298], [9.291, 9.105, 16.473], [4.167, 6.634, 19.812], [8.4, 2.632, 11.075], [9.419, 9.469, 21.823], [7.667, 9.156, 20.006], [2.416, 1.413, 21.765], [5.713, 0.084, 17.785], [4.63, 1.7, 11.696], [4.169, 0.124, 21.39], [4.366, 8.909, 17.459], [7.433, 6.563, 17.7], [2.418, 6.663, 21.768], [0.668, 9.156, 20.003], [0.67, 6.636, 19.811], [7.693, 7.8, 16.083], [0.667, 3.906, 20.0], [5.917, 2.79, 20.293], [7.668, 0.122, 21.391], [2.415, 4.221, 21.819], [7.666, 6.636, 19.812], [1.165, 1.309, 16.078], [4.166, 1.385, 19.809], [7.668, 5.373, 21.391], [0.67, 1.384, 19.807], [9.418, 2.789, 20.292], [5.946, 7.968, 18.238], [5.919, 4.218, 21.822], [6.018, 2.565, 18.208], [4.167, 5.373, 21.394], [7.669, 1.385, 19.808], [6.875, 9.006, 14.586], [0.668, 5.372, 21.39], [9.418, 6.66, 21.766], [1.064, 0.443, 17.794], [4.168, 3.907, 20.005], [1.971, 5.198, 17.231], [9.418, 8.039, 20.297], [5.062, 8.991, 15.449], [4.171, 9.159, 20.001], [9.418, 1.409, 21.761], [9.481, 7.682, 18.016], [2.419, 8.039, 20.296], [4.3, 1.672, 17.607], [0.668, 0.124, 21.389], [3.665, 7.254, 16.372], [4.118, 5.288, 16.815], [3.066, 10.48, 17.562], [5.917, 9.467, 21.827], [4.823, 1.32, 15.559], [9.418, 4.219, 21.82], [2.489, 8.038, 18.285], [6.502, 1.692, 14.747], [6.074, 3.073, 13.363], [1.009, 7.015, 17.5], [5.919, 1.407, 21.76], [7.668, 3.907, 20.003], [5.915, 6.658, 21.768], [5.97, 0.321, 11.804], [7.105, 6.621, 12.138], [9.835, 5.216, 12.211], [2.98, 1.121, 14.838], [6.576, 0.166, 13.475], [8.622, 5.085, 17.18]]}, "structure_after_r2SCAN": {"cell_angstrom": [10.5, 10.5, 27.0], "elements": "Si Si O O O Si O Si Si O O Si O O Si O O O O O O Si O O Si Si Si Si O O O Si O O O O Si O Si O O O O O Si O O O Si O O Si O Si O O Si O O O Si O Si O O O O O Si O Si O Hf O Hf O O O O O O O O O Hf Hf Hf Hf O O O O O O O Hf Hf Hf O O O O O Hf Hf O O O O Hf O Hf O O O Hf O Hf Hf O Hf O O Hf O O O O Hf Hf Hf O Hf O O O O O Hf O Hf O O O Li Li Li Li O O", "tags": "110100111011100001001011010000100110001000000011011111000101111100111011111111111121212121222112112221222221222212122122121212212121112121111222111111", "positions_angstrom": [[1.311, 6.47, 13.974], [5.68, 7.506, 9.466], [6.332, 1.3, 5.173], [4.132, 10.454, 9.907], [5.314, 8.679, 8.381], [4.929, 1.329, 6.027], [2.264, 0.66, 11.657], [7.771, 3.953, 10.554], [3.469, 1.195, 10.718], [9.841, 3.925, 6.9], [6.151, 3.798, 10.867], [9.974, 8.285, 12.735], [8.385, 5.168, 11.354], [1.359, 10.039, 5.42], [8.41, 9.022, 7.367], [3.289, 8.158, 5.6], [5.456, 6.79, 6.396], [1.587, 4.938, 13.518], [3.045, 9.826, 7.613], [9.927, 9.384, 6.938], [6.22, 7.342, 13.351], [8.284, 3.799, 7.362], [2.128, 5.039, 9.781], [2.434, 2.581, 14.085], [10.483, 0.13, 6.065], [9.196, 3.263, 16.708], [7.74, 1.018, 5.947], [6.879, 6.454, 7.091], [4.402, 2.863, 6.107], [0.426, 1.409, 6.935], [1.345, 3.346, 11.588], [3.821, 6.833, 6.379], [3.861, 0.31, 5.337], [4.607, 5.151, 14.683], [10.011, 1.016, 12.597], [8.003, 7.577, 6.762], [0.567, 2.962, 7.326], [3.082, 6.84, 7.857], [1.711, 3.447, 10.006], [7.867, 2.301, 6.934], [8.279, 9.181, 8.959], [9.19, 0.723, 5.194], [6.716, 6.516, 8.71], [3.444, 5.372, 5.753], [4.472, 10.071, 8.386], [1.948, 3.514, 6.752], [7.83, 0.089, 11.005], [0.716, 9.208, 12.238], [2.856, 9.693, 5.982], [10.59, 6.794, 12.869], [3.833, 3.952, 12.222], [3.382, 5.755, 9.037], [6.475, 8.282, 10.658], [9.098, 1.129, 11.219], [8.104, 3.951, 8.954], [0.556, 2.949, 8.944], [3.469, 4.04, 6.702], [9.257, 8.759, 14.074], [7.447, 10.14, 6.729], [0.68, 6.594, 15.421], [5.264, 3.167, 12.096], [2.945, 2.385, 9.764], [2.364, 3.665, 12.933], [2.62, 7.334, 13.617], [3.98, 4.497, 8.207], [5.157, 0.792, 7.56], [4.431, 6.591, 9.988], [10.362, 0.499, 10.334], [0.708, 0.23, 11.748], [7.414, 4.981, 6.666], [7.932, 9.034, 10.513], [8.906, 8.204, 11.477], [4.449, 7.044, 14.365], [0.973, 8.811, 16.667], [7.731, 0.812, 17.659], [2.432, 2.047, 18.065], [9.443, 2.316, 18.022], [6.161, 5.057, 17.267], [3.953, 3.042, 16.398], [9.588, -0.272, 17.731], [7.835, -0.238, 15.81], [7.962, 2.369, 16.013], [2.649, 9.093, 21.729], [10.477, 3.348, 15.745], [2.646, 2.409, 20.204], [1.867, 2.966, 16.228], [6.146, 7.658, 20.21], [9.523, 8.788, 16.377], [4.397, 6.254, 19.724], [8.504, 2.567, 11.036], [9.648, 9.089, 21.734], [7.896, 8.776, 19.917], [2.646, 1.033, 21.676], [5.922, -0.246, 17.707], [4.744, 1.647, 11.607], [4.399, -0.257, 21.301], [4.574, 8.577, 17.428], [7.669, 6.245, 17.596], [2.647, 6.283, 21.679], [0.897, 8.776, 19.914], [0.9, 6.255, 19.723], [7.909, 7.505, 15.976], [0.897, 3.526, 19.911], [6.147, 2.41, 20.204], [7.898, -0.258, 21.302], [2.645, 3.841, 21.73], [7.895, 6.256, 19.723], [1.432, 0.995, 15.982], [4.396, 1.005, 19.72], [7.897, 4.993, 21.303], [0.899, 1.004, 19.718], [9.647, 2.408, 20.204], [6.17, 7.612, 18.145], [6.148, 3.837, 21.733], [6.234, 2.226, 18.106], [4.397, 4.993, 21.305], [7.898, 1.004, 19.719], [7.032, 8.75, 14.555], [0.898, 4.992, 21.302], [9.648, 6.28, 21.677], [1.279, 0.126, 17.706], [4.397, 3.527, 19.916], [2.176, 4.913, 17.078], [9.647, 7.658, 20.208], [5.245, 8.721, 15.4], [4.4, 8.779, 19.912], [9.647, 1.028, 21.672], [9.684, 7.359, 17.93], [2.648, 7.659, 20.207], [4.508, 1.342, 17.532], [0.898, -0.257, 21.3], [3.903, 6.942, 16.288], [4.347, 4.968, 16.656], [3.271, 10.145, 17.517], [6.146, 9.087, 21.738], [5.009, 1.012, 15.48], [9.648, 3.839, 21.731], [2.706, 7.67, 18.194], [6.677, 1.433, 14.695], [6.204, 2.86, 13.337], [1.195, 6.694, 17.436], [6.148, 1.027, 21.671], [7.898, 3.527, 19.914], [6.144, 6.278, 21.679], [6.039, 0.233, 11.811], [7.295, 6.435, 12.17], [10.026, 5.043, 12.244], [3.136, 0.913, 14.77], [6.73, -0.08, 13.415], [8.886, 4.769, 17.124]]}, "run_times": ["melt and quench of 2 cells with the learned potential PET-MAD, 64 runs (150 atoms): 2,123 to 4,184 s each on 4 vCPUs (AMD EPYC, Intel Xeon).", "r²SCAN relaxation, 127 runs (150 atoms): 63 to 584 s each on 16 vCPUs (AMD EPYC, Intel Xeon).", "HSE06 single point, 4 runs (150 atoms): 293 to 664 s each on 16 vCPUs (AMD EPYC)."]}